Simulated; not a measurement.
{"formula": "C12H10Cl2CsN2O4", "space_group": "P-1", "property": "Bader charges", "method": {"name": "r²SCAN+rVV10, with Bader's analysis of the density", "program": "our DFT code", "known_error": "In our tests on over 100 crystals, our DFT code's and VASP's mean charges of an element differed by 0.01 e in the median, and by about 0.3 e at most, in perchlorates, where our DFT code's match a calculation with all the electrons."}, "notes": ["Sites are numbered by element in the order of the structure's list, and are given only where an element's atoms differ by 0.05 e or more.", "A Bader charge is not an oxidation state: in a salt it's usually smaller, and in an alloy it also counts how the atoms share the space.", "Our own script averages the atoms' charges, and gives any maximum of the density on a bond between two like atoms of a non-metal or metalloid to those atoms."], "caution": "The crystal's structure or ground state is in some doubt; see the notes after the results.", "values": {"mean_charges_e": {"Cs": 0.92, "C": 0.44, "O": -1.22, "N": -1.26, "H": 0.15, "Cl": -0.17}, "charges_of_unlike_sites_e": {"C1": 0.98, "C2": -0.01, "C3": 0.09, "C4": 0.09, "C5": 0.11, "C6": 0.94, "C7": 0.12, "C8": -0.07, "C9": 1.05, "C10": 0.95, "C11": -0.01, "C12": 1.01, "O1": -1.24, "O2": -1.19, "O3": -1.21, "O4": -1.23, "H1": 0.02, "H2": 0.0, "H3": 0.06, "H4": 0.07, "H5": 0.6, "H6": 0.62, "H7": 0.02, "H8": 0.03, "H9": 0.05, "H10": 0.08}, "mean_basin_volumes_Å3": {"Cs": 35.2, "C": 8.2, "O": 17.3, "N": 21.9, "H": 6.2, "Cl": 27.5}}, "structure": {"cell": {"a": 5.947, "b": 10.595, "c": 12.365, "alpha": 108.86, "beta": 92.58, "gamma": 90.78}, "sites": [["Cs", "2i", 0.252, 0.4687, 0.1254], ["C", "2i", 0.2289, 0.0425, 0.9828], ["C", "2i", 0.21, 0.6124, 0.4448], ["C", "2i", 0.2315, 0.9269, 0.879], ["C", "2i", 0.2453, 0.014, 0.0899], ["C", "2i", 0.2417, 0.7995, 0.8825], ["C", "2i", 0.2551, 0.1266, 0.1902], ["C", "2i", 0.2566, 0.8848, 0.0939], ["C", "2i", 0.2579, 0.1625, 0.5456], ["C", "2i", 0.2572, 0.7701, 0.9903], ["C", "2i", 0.2702, 0.8605, 0.1998], ["C", "2i", 0.3885, 0.7226, 0.4922], ["C", "2i", 0.4221, 0.2792, 0.5841], ["O", "2i", 0.1841, 0.3475, 0.8607], ["O", "2i", 0.2158, 0.159, 0.9807], ["O", "2i", 0.275, 0.6546, -0.0076], ["O", "2i", 0.4001, 0.3721, 0.6725], ["N", "2i", 0.2614, 0.2211, 0.2703], ["N", "2i", 0.2791, 0.8421, 0.2872], ["H", "2i", 0.088, 0.6164, 0.5091], ["H", "2i", 0.1178, 0.624, 0.3703], ["H", "2i", 0.1207, 0.1752, 0.6034], ["H", "2i", 0.1917, 0.1493, 0.4585], ["H", "2i", 0.2015, 0.2588, 0.8657], ["H", "2i", 0.2504, 0.3475, 0.7899], ["H", "2i", 0.2836, 0.5138, 0.4195], ["H", "2i", 0.3147, 0.8211, 0.5125], ["H", "2i", 0.3474, 0.0718, 0.5418], ["H", "2i", 0.4664, 0.7203, 0.5736], ["Cl", "2i", 0.2265, 0.9627, 0.7536], ["Cl", "2i", 0.2422, 0.6634, 0.7618]], "relaxed_in": "r²SCAN+rVV10", "starting_structure": "a measured one from the Crystallography Open Database"}, "ground_state": {"method": "r²SCAN+rVV10", "program": "our DFT code", "energy_above_hull_meV_per_atom": 339, "magnetic_order": "none"}, "notes_on_the_results": {"notes": ["The remaining notes are on the crystal's structure and ground state.", "At its size, the gap in r²SCAN+rVV10 is typically 20 to 40% too narrow, by our tests, and can be under half the real one."]}, "run_times": {"this_property": ["Our DFT code, r²SCAN+rVV10 single point with Bader charges (62 atoms, 60 k-points): 52 s on 16 vCPUs (AMD EPYC)."]}}